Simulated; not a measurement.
{"formula": "C16H6O10V2", "space_group": "I4_122", "property": "electronic permittivity and Born charges", "method": {"name": "HSE06 perturbation theory, with the ions held, on the structure from r²SCAN+rVV10, in its magnetic order", "program": "dft", "known_error": "In our tests of HSE06 on 15 magnetic insulators, beside four in which it gave no value or didn't finish, the electronic permittivity was typically 6% from the measured one, and no crystal's mean error was much over 10%, except in two compounds of Eu, whose values were 20 and 51% too high, but no tested crystal was molecular or hydrogen-bonded."}, "notes": ["The indices and the reflectance, at normal incidence, hold well below the gap and above the vibrations, and the polarisability is by Clausius and Mossotti's relation. A single permittivity is a mean over directions, and the single index and the reflectance follow from the mean electronic permittivity. The principal indices are listed lowest first, and the birefringence is their spread.", "Tensors have x along a and y in the plane of a and b, and a Born tensor is that of the atom at its site's listed position, with a row for each direction of the field. An element's sites are numbered in the structure's order.", "The remaining notes are on the crystal's structure and ground state.", "Without a U, the gap in r²SCAN+rVV10 of a compound with moments on an open d shell can be several times too narrow.", "r²SCAN+rVV10 can choose the wrong magnetic order, or give one to a crystal that really has none."], "caution": "Some of these results are doubtful; see the notes after them.", "structure": {"cell": {"a": 15.008, "c": 11.866}, "sites": [["V", "8e", 0.1983, 0.8017, 0], ["H", "8c", 0, 0, 0.1098], ["H", "16g", 0.0707, 0.6245, 0.8288], ["C", "8c", 0, 0, 0.201], ["C", "8c", 0, 0, 0.4381], ["C", "16g", 0.0402, 0.5689, 0.8721], ["C", "16g", 0.0422, 0.5677, 0.9893], ["C", "16g", 0.0924, 0.6391, 0.0481], ["O", "8f", 0.7594, 0.25, 0.125], ["O", "16g", 0.1044, 0.711, -0.0062], ["O", "16g", 0.12, 0.6232, 0.146]], "relaxed_in": "r²SCAN+rVV10", "starting_structure": "a measured one from the Crystallography Open Database"}, "values": {"electronic_permittivity": 2.47, "refractive_index": 1.57, "principal_refractive_indices": [1.442, 1.442, 1.803], "birefringence": 0.361, "reflectance_below_the_gap": 0.049, "electronic_polarisability_Å3_per_formula_unit": 52.4, "electronic_permittivity_tensor": [[2.08, 0, 0], [0, 2.08, 0], [0, 0, 3.25]], "born_charges_e": [{"site": "V", "mean": 6.98, "tensor": [[4.04, 0.59, -0.68], [0.59, 4.04, -0.68], [-0.72, -0.72, 12.86]]}, {"site": "H1", "mean": 0.15, "tensor": [[0.2, -0.06, 0], [-0.08, 0.16, 0], [0, 0, 0.1]]}, {"site": "H2", "mean": 0.12, "tensor": [[0.12, 0.01, 0.07], [-0.01, 0.12, 0.1], [0.03, 0.11, 0.13]]}, {"site": "C1", "mean": 0.02, "tensor": [[-0.02, -0.22, 0], [-0.02, 0.24, 0], [0, 0, -0.17]]}, {"site": "C2", "mean": 0.02, "tensor": [[-0.18, 0.25, 0], [0.2, -0.34, 0], [0, 0, 0.58]]}, {"site": "C3", "mean": -0.05, "tensor": [[-0.05, -0.05, 0.18], [0.05, -0.04, 0.22], [0.05, -0.12, -0.08]]}, {"site": "C4", "mean": -0.39, "tensor": [[-0.26, -0.34, -0.15], [-0.27, -0.5, -0.17], [-0.17, -0.07, -0.42]]}, {"site": "C5", "mean": 2.03, "tensor": [[1.16, 1.3, 0.9], [0.96, 2.7, 0.17], [0.7, -0.12, 2.24]]}, {"site": "O1", "mean": -4.05, "tensor": [[-0.79, 0, 0], [0, -1.49, -1.58], [0, -4.27, -9.88]]}, {"site": "O2", "mean": -1.7, "tensor": [[-1.3, -1.41, -0.04], [-1.14, -2.62, 0.27], [0.16, 0.27, -1.18]]}, {"site": "O3", "mean": -1.56, "tensor": [[-1.13, -0.56, -1.06], [-0.54, -1.12, -0.49], [-0.86, -0.09, -2.44]]}]}, "ground_state": {"method": "r²SCAN+rVV10", "program": "dft", "energy_above_hull_meV_per_atom": 181, "magnetic_order": "ferromagnetic", "kind_of_order_is_decided_in_this_method": false}, "notes_on_the_results": {"notes": ["For one entry of the Born tensor of the site O1, r²SCAN+U+rVV10, on its own structure, gives −13.57 e and HSE06 gives −9.88 e. So large a difference is rare in our runs, and either calculation's Born charges may be far off, as may any figure that rests on them.", "Where the gap without exact exchange is narrow or closed, as it is here, HSE06's electronic permittivity can be far off.", "The structure's stability wasn't tested in HSE06. In r²SCAN+U+rVV10 a vibration at Γ is imaginary, at 819i cm⁻¹.", "The remaining notes are on the crystal's structure and ground state.", "The magnetic order is undecided, since the lowest states are too close to rank with confidence."]}, "run_times": {"this_property": ["HSE06 single point (68 atoms, 2×2×2 k-mesh, spin-polarised): 2.4 min on 16 vCPUs (Intel Xeon).", "HSE06 DFPT permittivity and Born charges with their ground state (68 atoms, 2×2×2 k-mesh, further k-points of its own for the field's response, spin-polarised): 19 min on 32 vCPUs (Intel Xeon).", "Together these used 11 vCPU-hours."]}}